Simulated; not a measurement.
{"material": "amorphous SiO₂/largely crystalline HfO₂ with an oxide layer of 75% Ba and 25% Nb", "family": "dipole layers between amorphous silica and largely crystalline hafnia", "design": {"dopant": "Nb", "codopant": "Ba", "share": 75}, "added_cations_1e14_per_cm2": {"Ba": 5.44, "Nb": 1.81}, "method": "Learned potentials made this structure. NEP89 quenched the two films, and PET-MAD relaxed them, and then, with every mass set to 25 u, melted the middle of the stack at 5000 K, held it at 3200 K for 4.5 ps, cooled it to 1400 K in 9 ps and then to 100 K, and relaxed it. r²SCAN at 500 eV (PAW, Γ point, dipole correction) then relaxed it for up to 12 steps, towards 0.12 eV/Å. Atoms tagged 0 stayed where the potentials put them, and those tagged 2 moved as one body. The undoped stacks' and crystalline oxides' values were calculated beforehand in the DFT code, with the same PAW files. A threshold shift is the vacuum step of a blank, which is the same stack with a layer of HfO₂, less this stack's.", "check_against_measurements": "This method missed its check: for six elements, differences between mean shifts were 0.32 V off, where 0.25 was allowed and predicting no change gives 0.44. That supports a large change's direction, and not its size. The other quantities are unchecked. No measured shift was compared for Ba. No measured shift was compared for Nb.", "limits": "There is no silicon channel, gate metal or fixed charge, and the layer was put at the interface by hand. The potentials have no explicit long-range electrostatics. PET-MAD's energies favour large dipoles more than r²SCAN's do, so it probably exaggerates differences between layers. The slab's free faces can set its gap. The melt's height is fixed by an assumed volume for each oxide, which the added thickness mostly repeats.", "note": "This is one small glass. Its step scatters from glass to glass by 0.6 to 1.2 V, depending on the layer, so only the mean of many is a prediction. A state's shares are as the DFT code divides it among the atoms, and another division would give other shares.", "zero_of_the_shifts": "The blank only adds HfO₂ to HfO₂, which should shift nothing, yet its vacuum step lies 0.26 ± 0.05 V from that of the stack with no layer, for an unknown cause. So the zero of these shifts is unsure by about that much, and those from the blank were mostly more negative than the measured ones.", "threshold_shift_of_all_cells_V": {"mean": -1.18, "standard_error": 0.075, "cells": 127, "mean_from_the_stack_with_no_layer": -0.92}, "r2SCAN": {"vacuum_step_hafnia_less_silica_eV": -0.427, "slab_gap_eV": 4.023, "highest_filled_state_shares": {"Si": 0.0, "O": 0.96, "Hf": 0.04, "Ba": 0.0, "Nb": 0.0}, "lowest_empty_state_shares": {"Si": 0.01, "O": 0.35, "Hf": 0.14, "Ba": 0.01, "Nb": 0.49}, "threshold_shift_V": -1.548, "largest_force_left_eV_per_angstrom": 0.094, "dopants": {"Ba": {"effective_coordination_number": 5.85, "oxygen_bond_angstrom": 2.729, "share_of_its_oxygens_on_Si": 0.81, "share_of_its_oxygens_on_Hf": 0.19}, "Nb": {"effective_coordination_number": 3.92, "oxygen_bond_angstrom": 1.88, "share_of_its_oxygens_on_Si": 0.33, "share_of_its_oxygens_on_Hf": 0.44}}, "Si_O_Si_bridges": 39, "oxygens_on_one_Si": 18, "O_O_bonds": 0}, "structure_from_the_learned_potentials": {"cell_angstrom": [10.5, 10.5, 30.0], "elements": "Si Si O O O Si O Si Si O O Si O O Si O O O O O O Si O O Si Si Si Si O O O Si O O O O Si O Si O O O O O Si O O O Si O O Si O Si O O Si O O O Si O Si O O O O O Si O Si O O O O Hf O Hf O Hf O O Hf O Hf Hf O O Hf O O O Hf O Hf O Hf O O O Hf O Hf O Hf Hf O Hf O O O O O O O O O O O O Hf O O O O Hf Hf O O Hf O O O Hf Hf Hf O Hf O O Hf O O O Ba O O Ba O O O Nb O O O Ba Nb O Ba Ba Ba O O", "tags": "0110110001000111101101101011110110011101111111001001001110100000110001002121111122221222211212122111112211122121112121212212121212222122211122111111111111111111111", "positions_angstrom": [[5.265, 9.789, 6.353], [7.494, 5.813, 9.39], [1.698, 6.944, 16.295], [4.364, 3.748, 6.757], [8.561, 5.178, 10.467], [1.824, 6.404, 14.769], [2.082, 4.79, 7.408], [4.171, 7.804, 8.366], [0.012, 1.104, 7.08], [5.113, 10.472, 10.993], [4.382, 6.175, 8.085], [0.307, 8.926, 6.088], [2.952, 1.602, 7.562], [0.192, 3.018, 18.411], [9.226, 10.352, 13.814], [2.922, 5.29, 14.521], [0.736, 4.077, 16.001], [5.263, 8.869, 7.73], [10.216, 3.478, 11.499], [1.17, 2.206, 13.228], [6.665, 4.502, 8.878], [2.756, 7.536, 12.292], [1.822, 2.926, 9.332], [0.81, 10.486, 6.191], [1.306, 3.729, 17.453], [8.231, 9.89, 6.325], [10.056, 4.683, 15.097], [5.514, 5.958, 11.468], [1.6, 6.709, 11.601], [3.914, 1.928, 12.471], [0.596, 0.721, 8.578], [5.273, 1.3, 11.994], [9.142, 1.296, 12.893], [3.448, 6.298, 5.717], [4.139, 8.991, 5.426], [4.896, 4.551, 10.686], [3.696, 9.748, 10.643], [8.655, 2.513, 9.629], [2.056, 1.378, 8.896], [2.338, 7.71, 13.89], [9.195, 8.357, 9.89], [0.1, 9.633, 13.556], [6.399, 6.704, 10.244], [4.196, 6.768, 11.99], [9.423, 3.805, 10.084], [9.503, 3.626, 13.977], [1.498, 8.148, 5.297], [10.365, 4.466, 8.884], [10.19, 2.574, 12.891], [6.758, 9.815, 5.666], [2.825, 8.132, 7.508], [5.823, 3.454, 9.841], [8.307, 6.558, 8.177], [2.994, 7.885, 5.9], [3.962, 8.369, 9.835], [2.791, 0.377, 9.91], [4.125, 3.376, 18.19], [8.932, 0.849, 6.716], [4.38, 4.966, 18.391], [9.318, 9.075, 5.399], [3.603, 5.219, 6.978], [0.397, 2.699, 6.969], [4.455, 2.186, 7.364], [5.073, 0.924, 6.527], [6.213, 2.4, 11.081], [2.912, 9.163, 11.929], [5.297, 2.321, 8.763], [10.45, 8.149, 7.506], [1.056, 3.74, 8.078], [6.465, 5.564, 12.653], [9.045, 8.014, 8.336], [8.076, 9.159, 7.758], [2.11, 5.727, 24.643], [6.324, 1.29, 19.958], [9.106, 5.727, 24.64], [7.718, 8.19, 17.704], [9.254, 9.6, 21.105], [3.86, 8.798, 19.686], [2.108, 4.684, 21.031], [7.383, 2.801, 20.683], [9.099, 2.917, 24.699], [2.105, 0.476, 24.649], [0.357, 1.768, 24.277], [0.361, 0.515, 22.694], [7.419, 4.29, 17.153], [9.112, 9.606, 23.18], [9.111, 0.478, 24.651], [0.356, 3.241, 22.891], [3.858, 7.016, 24.276], [2.16, 10.035, 20.954], [5.132, 8.944, 18.14], [5.607, 8.166, 24.703], [7.38, 9.976, 20.445], [5.603, 0.476, 24.636], [0.767, 7.058, 18.07], [7.366, 0.509, 22.693], [2.109, 4.354, 23.172], [7.496, 4.066, 19.19], [3.837, 3.015, 19.779], [1.409, 2.099, 20.608], [8.001, 5.967, 20.024], [5.785, 0.403, 15.998], [9.103, 4.352, 23.174], [7.344, 5.763, 22.693], [0.402, 4.154, 20.131], [3.251, 1.33, 20.76], [10.307, 0.198, 18.525], [5.601, 4.356, 23.176], [2.11, 2.918, 24.7], [9.919, 6.022, 19.517], [2.108, 8.169, 24.702], [6.006, 4.559, 15.925], [1.466, 5.076, 18.406], [5.371, 2.526, 17.66], [7.362, 8.487, 22.891], [7.519, 10.185, 18.353], [5.603, 5.724, 24.654], [8.813, 5.152, 15.96], [3.846, 0.507, 22.688], [6.947, 8.343, 15.858], [5.609, 9.598, 23.172], [5.6, 2.917, 24.7], [2.116, 8.117, 18.926], [3.859, 8.483, 22.883], [0.29, 5.918, 14.287], [3.853, 1.767, 24.269], [4.036, 5.156, 20.444], [3.855, 3.231, 22.875], [7.337, 6.214, 18.063], [7.357, 7.016, 24.278], [0.361, 8.487, 22.881], [0.362, 5.764, 22.688], [7.35, 3.237, 22.881], [0.142, 0.462, 20.462], [0.361, 7.02, 24.271], [2.11, 9.604, 23.174], [3.862, 5.76, 22.692], [5.62, 0.511, 17.995], [2.769, 3.042, 17.332], [3.839, 0.426, 19.103], [7.353, 1.77, 24.272], [9.113, 8.166, 24.703], [5.773, 4.334, 21.108], [9.033, 4.292, 21.092], [9.617, 7.312, 12.207], [7.583, 7.96, 19.856], [8.966, 1.628, 20.555], [6.756, 3.426, 13.867], [9.632, 8.039, 17.512], [4.438, 7.015, 20.224], [5.502, 9.534, 21.054], [9.606, 1.055, 16.962], [8.358, 2.477, 16.904], [6.218, 0.867, 13.222], [0.582, 1.372, 16.084], [2.539, 4.117, 12.156], [6.394, 9.747, 14.618], [7.971, 9.426, 13.285], [4.698, 6.674, 16.107], [8.046, 0.215, 10.337], [2.359, 0.204, 14.239], [8.763, 0.133, 15.387], [4.903, 8.968, 14.127]]}, "structure_after_r2SCAN": {"cell_angstrom": [10.5, 10.5, 30.0], "elements": "Si Si O O O Si O Si Si O O Si O O Si O O O O O O Si O O Si Si Si Si O O O Si O O O O Si O Si O O O O O Si O O O Si O O Si O Si O O Si O O O Si O Si O O O O O Si O Si O O O O Hf O Hf O Hf O O Hf O Hf Hf O O Hf O O O Hf O Hf O Hf O O O Hf O Hf O Hf Hf O Hf O O O O O O O O O O O O Hf O O O O Hf Hf O O Hf O O O Hf Hf Hf O Hf O O Hf O O O Ba O O Ba O O O Nb O O O Ba Nb O Ba Ba Ba O O", "tags": "0110110001000111101101101011110110011101111111001001001110100000110001002121111122221222211212122111112211122121112121212212121212222122211122111111111111111111111", "positions_angstrom": [[5.265, 9.789, 6.353], [7.521, 5.799, 9.389], [2.025, 6.908, 16.251], [4.364, 3.748, 6.757], [8.581, 5.165, 10.464], [2.144, 6.404, 14.722], [2.082, 4.79, 7.408], [4.171, 7.804, 8.366], [0.012, 1.104, 7.08], [5.185, 10.52, 10.866], [4.382, 6.175, 8.085], [0.307, 8.926, 6.088], [2.952, 1.602, 7.562], [0.562, 3.036, 18.268], [9.481, 10.383, 13.781], [3.283, 5.347, 14.428], [1.192, 4.028, 15.879], [5.263, 8.869, 7.73], [10.286, 3.546, 11.522], [1.333, 2.233, 13.161], [6.665, 4.502, 8.878], [2.914, 7.591, 12.264], [1.826, 2.927, 9.327], [0.81, 10.486, 6.191], [1.705, 3.777, 17.382], [8.231, 9.89, 6.325], [10.435, 4.679, 15.109], [5.585, 5.934, 11.454], [1.76, 6.784, 11.548], [4.06, 1.915, 12.478], [0.596, 0.721, 8.578], [5.388, 1.303, 11.912], [9.306, 1.349, 12.909], [3.448, 6.298, 5.717], [4.139, 8.991, 5.426], [4.905, 4.559, 10.659], [3.758, 9.789, 10.605], [8.739, 2.486, 9.676], [2.056, 1.378, 8.896], [2.538, 7.749, 13.86], [9.227, 8.343, 9.888], [0.33, 9.673, 13.397], [6.442, 6.7, 10.236], [4.343, 6.831, 11.97], [9.465, 3.806, 10.109], [9.724, 3.659, 14.041], [1.498, 8.148, 5.297], [10.365, 4.466, 8.884], [10.347, 2.626, 12.897], [6.758, 9.815, 5.666], [2.825, 8.132, 7.508], [5.832, 3.463, 9.824], [8.307, 6.558, 8.177], [2.994, 7.885, 5.9], [3.964, 8.388, 9.821], [2.795, 0.396, 9.921], [4.559, 3.574, 18.143], [8.932, 0.849, 6.716], [4.721, 5.18, 18.288], [9.318, 9.075, 5.399], [3.603, 5.219, 6.978], [0.397, 2.699, 6.969], [4.455, 2.186, 7.364], [5.073, 0.924, 6.527], [6.291, 2.433, 11.037], [3.068, 9.221, 11.941], [5.297, 2.321, 8.763], [10.45, 8.149, 7.506], [1.056, 3.74, 8.078], [6.527, 5.464, 12.614], [9.045, 8.014, 8.336], [8.076, 9.159, 7.758], [2.5, 6.128, 24.56], [7.037, 1.449, 19.781], [9.496, 6.128, 24.557], [8.134, 8.256, 17.532], [9.541, 10.112, 21.01], [4.139, 9.047, 19.537], [2.452, 4.925, 20.924], [7.934, 2.981, 20.675], [9.489, 3.319, 24.616], [2.495, 0.878, 24.566], [0.747, 2.17, 24.194], [0.751, 0.916, 22.611], [7.795, 4.374, 17.091], [9.503, 10.007, 23.097], [9.501, 0.879, 24.568], [0.746, 3.642, 22.808], [4.248, 7.418, 24.192], [2.572, 10.312, 20.842], [5.461, 9.192, 18.036], [5.998, 8.568, 24.62], [7.692, 9.98, 20.28], [5.994, 0.878, 24.553], [1.093, 7.115, 18.014], [7.756, 0.911, 22.61], [2.499, 4.756, 23.089], [7.936, 4.145, 19.118], [4.392, 3.262, 19.762], [1.942, 2.357, 20.465], [8.304, 6.081, 19.93], [6.14, 0.586, 15.856], [9.493, 4.753, 23.091], [7.734, 6.164, 22.61], [0.712, 4.169, 20.07], [3.742, 1.584, 20.652], [10.628, 0.334, 18.518], [5.991, 4.758, 23.093], [2.5, 3.32, 24.617], [10.228, 6.133, 19.342], [2.498, 8.57, 24.618], [6.469, 4.723, 15.786], [1.792, 5.118, 18.333], [5.828, 2.758, 17.59], [7.752, 8.888, 22.808], [7.911, 10.233, 18.174], [5.993, 6.126, 24.571], [9.349, 5.233, 16.116], [4.236, 0.909, 22.605], [7.247, 8.416, 15.747], [5.999, 9.999, 23.089], [5.991, 3.318, 24.617], [2.436, 8.281, 18.791], [4.249, 8.884, 22.8], [0.635, 5.872, 14.213], [4.243, 2.169, 24.186], [4.398, 5.434, 20.361], [4.245, 3.632, 22.792], [7.627, 6.325, 17.962], [7.747, 7.417, 24.194], [0.751, 8.888, 22.798], [0.752, 6.165, 22.605], [7.741, 3.638, 22.798], [0.611, 0.762, 20.379], [0.751, 7.422, 24.188], [2.5, 10.006, 23.091], [4.252, 6.161, 22.609], [6.079, 0.702, 17.859], [3.202, 3.137, 17.333], [4.312, 0.701, 18.993], [7.744, 2.172, 24.188], [9.503, 8.568, 24.62], [6.237, 4.762, 20.992], [9.368, 4.673, 21.063], [9.829, 7.316, 12.188], [8.001, 8.079, 19.718], [9.821, 2.348, 20.51], [6.934, 3.346, 13.835], [10.034, 8.141, 17.32], [4.778, 7.295, 20.083], [5.818, 9.853, 20.962], [9.959, 1.132, 16.92], [8.691, 2.542, 16.788], [6.417, 0.803, 13.038], [0.943, 1.351, 16.027], [2.665, 4.148, 12.146], [6.627, 9.808, 14.542], [8.217, 9.464, 13.257], [5.036, 6.762, 16.03], [8.165, 0.197, 10.461], [2.584, 0.233, 14.205], [9.115, 0.157, 15.363], [5.101, 9.031, 14.159]]}, "run_times": ["melt and quench of 2 cells with the learned potential PET-MAD, 64 runs (163 atoms): 2,901 to 10,385 s each on 4 vCPUs (AMD EPYC, Intel Xeon).", "r²SCAN relaxation, 127 runs (163 atoms): 127 to 1,508 s each on 16 vCPUs (AMD EPYC, Intel Xeon).", "HSE06 single point, 4 runs (163 atoms): 476 to 915 s each on 16 vCPUs (AMD EPYC, Intel Xeon)."]}